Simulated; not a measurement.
{"formula": "LaCo3B2", "space_group": "P6/mmm", "property": "relaxed structure and formation energy", "method": {"name": "r²SCAN", "program": "dft", "known_error": "On magnetic metals in our tests, it missed measured formation enthalpies by 0.08 eV per atom and volumes by 2% on average. Its competing phases and elements may have used any of our builds. Put on one zero, their energies agreed within 0.13 meV per atom in nine of ten, but about one magnetic run in fifty ended in another state."}, "notes": ["A learned potential took the relaxation's first steps, and DFT finished it. No distortion of lower symmetry was looked for, except any that an order of spins or orbitals brings, so the crystal may be unstable against one.", "The hull is built from a list of measured and predicted phases of these elements, in the same method. Most of those were relaxed by a learned potential and then loosely by DFT, which in a few left the potential's cell as it was.", "In our tests the cohesive energies of 22 transition metals missed by 0.4 eV per atom on average, and a compound carries its elements' errors in proportion.", "The states at the Fermi level are averaged over about 0.1 eV.", "The formation energy is relative to double hcp La, ferromagnetic fcc Co (lower in r²SCAN than its usual form) and α-rhombohedral B.", "Our list of phases has no other structure of this formula, so none was compared.", "r²SCAN puts the magnetic metals Cr, Fe and Co too low in energy beside many of their compounds, so one that has been made can seem unstable, most of all where that element is among its competing phases. In our tests, the formation energies of CoSb, Co₂P, Zr₂Co, HfCo₂, FeGe, FeSi and Cr₃Si lay about 0.1 to 0.2 eV per atom above measured ones, but those of Pt's alloys with Cr or Fe (CrPt₃, FePt, FePt₃ and Fe₃Pt) lay about as far below.", "A non-collinear magnetic order, of which none was calculated, may be lower.", "r²SCAN can give a metal moments that are too large, or that the real one lacks, and can choose the wrong order."], "values": {"formation_energy_eV_per_atom": -0.272, "energy_above_hull_meV_per_atom": 92, "cohesive_energy_eV_per_atom": 5.35, "band_gap_eV": 0.0, "states_at_fermi_level_per_eV_per_atom": 0.33, "unenhanced_sommerfeld_coefficient_mJ_per_K2_per_mol_of_atoms": 0.78, "density_g_per_cm3": 8.19, "volume_Å3_per_atom": 11.4, "magnetic_order": "antiferromagnetic", "kind_of_order_is_decided_in_this_method": true, "net_moment_μB_per_formula_unit": 0.0, "dimensions_of_bonding": 3, "is_polar": false, "nearest_neighbours_Å": {"Co–B": 2.1, "La–La": 2.94}, "neighbours": {"La": "2 La at 2.94 Å, 12 Co at 2.98 Å and 6 B at 2.99 Å", "Co": "4 B at 2.10 Å, 4 Co at 2.59 Å and 4 La at 2.98 Å [2 more Co at 2.94 Å]", "B": "6 Co at 2.10 Å and 3 La at 2.99 Å [BCo₆La₃ tricapped trigonal prism]"}, "lowest_mixture_of_other_formulas": [{"formula": "LaCo2B2", "space_group": "I4/mmm", "share_of_atoms": 0.833, "formation_energy_eV_per_atom": -0.437, "structure_is_from": "the Materials Project"}, {"formula": "Co", "share_of_atoms": 0.167}], "energy_above_that_mixture_meV_per_atom": 92}, "structure": {"cell": {"a": 5.182, "c": 2.942}, "sites": [["La", "1a", 0, 0, 0], ["Co", "3g", 0.5, 0, 0.5], ["B", "2c", "1/3", "2/3", 0]], "relaxed_in": "r²SCAN", "before_relaxation": {"source": "a calculated one from the Open Quantum Materials Database", "space_group": "P6/mmm", "cell": {"a": 5.13, "c": 3.018}, "sites": [["La", "1a", 0, 0, 0], ["Co", "3g", 0.5, 0, 0.5], ["B", "2c", "1/3", "2/3", 0]]}}, "notes_on_the_results": {"notes": ["The relaxed crystal is itself among the listed phases, one built by analogy with a form of CeCo₃B₂."]}, "run_times": {"relaxation_and_ground_state": ["The learned potential PET-OMat, first guess at the structure, which DFT may not use (6 atoms): 10 s on 4 vCPUs (AMD EPYC).", "r²SCAN single point, 8 runs: from 8 s (6 atoms, 832 k-points, light settings) to 28 s (12 atoms, 448 k-points, spin-polarised, light settings) on 4 vCPUs (Intel Xeon), summing to 2.1 min.", "r²SCAN single point, 7 runs (12 atoms, spin-polarised): from 9 s (448 k-points, light settings) to 21 s (616 k-points) on 16 vCPUs (Intel Xeon), summing to 90 s.", "r²SCAN relaxation (6 atoms, 637 k-points, spin-polarised, 5 steps): 17 s on 4 vCPUs (Intel Xeon).", "r²SCAN relaxation, 3 runs (spin-polarised): from 7 s (6 atoms, 1,700 k-points, 4 steps) to 31 s (12 atoms, 616 k-points, 4 steps) on 16 vCPUs (Intel Xeon), summing to 62 s.", "r²SCAN single point with band energies (12 atoms, 616 k-points, bands at 285 k-points, spin-polarised): 52 s on 16 vCPUs (Intel Xeon).", "Together these used 64 vCPU-minutes."]}}